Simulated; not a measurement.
{"formula": "InAl4Te7", "space_group": "Pmn2_1", "property": "orbital make-up of the electronic states", "method": {"name": "r²SCAN+rVV10, with Löwdin's projections of the states", "program": "our DFT code", "known_error": "In our tests on 61 crystals, our DFT code and VASP agreed within 0.05 eV on a centre and 1 point on a share nine times in ten, but another choice of orbitals often changes a share by 10 to 60% of itself, and typically moves a centre by 0.1 eV, or by 0.3 for an early metal's d and 0.7 for a metal's p."}, "notes": ["Our DFT code projects the states on free atoms' orbitals, made orthogonal by Löwdin's method, and our own script averages over energy, so counts and shares are approximate.", "A shell's centre is the mean energy of the middle 80% of its filled states, over all its element's atoms, and its marks are the means around their 10% and 90% points. Its count includes its share of the bonds, so a formally empty shell has one too.", "Energies are from the valence-band top, and states are counted down to −17 eV. A shell may have gaps between its marks, so its centre is a mean and needn't be a level. Weight in a distant band can pull a mark far out, and the centre too.", "The shares of the highest filled and the lowest empty state are means over any states that are degenerate with them. Those within 0.3 eV can differ, since a flatter band nearby can outweigh that state.", "The rest of the states lies in shells that aren't named, such as most elements' outer s, or in no orbital, as between the atoms.", "These states are calculated without spin–orbit coupling, which would split In 5p and Te 5p, and could mix or swap the make-up of the band edges.", "The remaining notes are on the crystal's structure and ground state.", "The ground state's band edges weren't searched for again with spin–orbit coupling, so its gap with that may be too wide. The ground state's two gaps alone don't show whether spin–orbit coupling has inverted the bands.", "r²SCAN+rVV10 can choose the wrong magnetic order, or give one to a crystal that really has none."], "caution": "The crystal's structure or ground state is in some doubt; see the notes after the results.", "values": {"filled_shells": {"In 5s": {"electrons_per_atom": 1.6, "centre_eV": -3.83, "lower_mark_eV": -6.1, "upper_mark_eV": -0.3}, "In 5p": {"electrons_per_atom": 1.4, "centre_eV": null, "lower_mark_eV": null, "upper_mark_eV": -0.6}, "Al 3p": {"electrons_per_atom": 1.8, "centre_eV": null, "lower_mark_eV": null, "upper_mark_eV": -1.5}, "Te 5s": {"electrons_per_atom": 1.7, "centre_eV": -10.93, "lower_mark_eV": -11.9, "upper_mark_eV": -6.5}, "Te 5p": {"electrons_per_atom": 4.4, "centre_eV": -2.4, "lower_mark_eV": -5.1, "upper_mark_eV": -0.8}}, "shares_within_0.3_eV_of_the_valence_band_top_percent": {"Te 5p": 62, "In 5s": 23, "In 5p": 9, "Al 3p": 3, "Te 5s": 1, "the rest": 2}, "shares_within_0.3_eV_of_the_conduction_band_bottom_percent": {"Te 5p": 53, "In 5s": 32, "In 5p": 8, "Al 3p": 3, "Te 5s": 1, "the rest": 3}, "shares_of_the_highest_filled_state_percent": {"Te 5p": 67, "In 5s": 19, "In 5p": 9, "Al 3p": 1, "Te 5s": 1, "the rest": 2}, "shares_of_the_lowest_empty_state_percent": {"Te 5p": 47, "In 5s": 35, "In 5p": 8, "Al 3p": 5, "Te 5s": 2, "the rest": 3}}, "structure": {"cell": {"a": 17.012, "b": 7.005, "c": 6.856}, "sites": [["In", "2a", 0, 0.0705, 0], ["Al", "4b", 0.1223, 0.6456, 0.1707], ["Al", "4b", 0.2486, 0.8411, 0.6809], ["Te", "2a", 0, 0.8104, 0.3351], ["Te", "4b", 0.1129, 0.7152, 0.7991], ["Te", "4b", 0.1159, 0.2927, 0.2911], ["Te", "4b", 0.2438, 0.2039, 0.7931]], "relaxed_in": "r²SCAN+rVV10", "starting_structure": "a calculated one from the Alexandria database"}, "ground_state": {"method": "r²SCAN+rVV10", "program": "our DFT code", "energy_above_hull_meV_per_atom": 72, "magnetic_order": "antiferromagnetic"}, "notes_on_the_results": {"notes": ["Part of In 5p lies far down, among the s bands, which pull its lower mark down to −11.2 eV, and can pull its centre too, which comes out at −3.08 eV, so neither is given as a value.", "Part of Al 3p lies far down, among the s bands, which pull its lower mark down to −11.3 eV, and can pull its centre too, which comes out at −4.87 eV, so neither is given as a value.", "The remaining notes are on the crystal's structure and ground state.", "In r²SCAN+rVV10, a gap as narrow as this crystal's is often half the real one, or less."]}, "run_times": {"this_property": ["Our DFT code, r²SCAN+rVV10 single point with density of states (48 atoms, 36 k-points, 128-point k-mesh for the density of states, spin-polarised): 22 min on 16 vCPUs (AMD EPYC)."]}}